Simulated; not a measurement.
{"formula": "MgHfO3", "space_group": "R-3", "property": "phonon spectrum", "method": {"name": "harmonic phonons by finite displacements in r²SCAN", "program": "The DFT code for the forces and phonopy 4.13 for the interpolation, with our own scripts for the force constants and sums", "known_error": "In our tests of r²SCAN on insulators without moments, the highest optical frequency at Γ, without any longitudinal shift, was typically 1.3% from the measured one (91 crystals) and the entropy at 298 K 1.2% (62), with nine in ten within about 6 and 4%, but one soft polar mode was 30% too low."}, "notes": ["The force constants are from frozen waves at 4 distinct wavevectors, on a superlattice that is at least 10 Å across.", "The LO–TO splitting is from Born charges and ε∞ found by perturbation theory with r²SCAN.", "The optical frequencies at Γ are without the shift of the longitudinal modes.", "The sums over the modes are given whether or not the crystal survives to each temperature, and leave out anharmonicity and thermal expansion.", "An instability between the calculated wavevectors could be missed, as could a weak one to a uniform strain.", "The Debye temperature is that of a Debye spectrum with the same mean frequency, and can lie far from the usual one, which rests on the sound waves.", "The dispersion's lines are in the reciprocal axes of the conventional cell, and run from Γ up to the wave that doubles the primitive cell. A point with * is interpolated, which is least sure for the lowest branches, and can make a real mode imaginary. At ζ = 0 the longitudinal modes have their shift for that direction.", "Wavevectors q are in the reciprocal axes of the conventional cell.", "The values leave out spin–orbit coupling.", "The remaining notes are on the crystal's structure and ground state.", "The gap in r²SCAN is typically 20 to 30% too narrow, by our tests."], "caution": "The crystal's structure or ground state is in some doubt; see the notes after the results.", "structure": {"cell": {"a": 5.303, "c": 14.121}, "sites": [["Mg", "6c", 0, 0, 0.145], ["Hf", "6c", 0, 0, 0.3564], ["O", "18f", 0.0057, 0.3028, 0.2513]], "relaxed_in": "r²SCAN", "starting_structure": "a calculated one from the Alexandria database"}, "values": {"has_imaginary_modes": false, "highest_frequency_cm-1": 718, "optical_frequencies_at_gamma_cm-1": [131, 205, 205, 231, 231, 266, 266, 286, 294, 317, 317, 334, 334, 346, 376, 431, 431, 448, 448, 451, 494, 523, 523, 603, 603, 667, 675], "highest_longitudinal_frequency_at_gamma_cm-1": 718, "frequencies_at_zone_boundary_cm-1": {"q = (0, 1/2, 1)": [79, 110, 111, 145, 167, 192, 205, 248, 250, 278, 280, 299, 312, 319, 337, 343, 372, 374, 408, 432, 452, 457, 500, 521, 556, 558, 599, 645, 687, 698], "q = (1/2, 0, 1/2)": [79, 101, 103, 125, 176, 198, 238, 239, 266, 268, 294, 294, 307, 309, 322, 355, 355, 385, 422, 433, 448, 464, 472, 492, 554, 559, 629, 650, 696, 698], "q = (0, 0, 3/2)": [79, 79, 109, 140, 176, 176, 241, 241, 278, 292, 304, 304, 319, 319, 330, 330, 336, 390, 390, 432, 473, 473, 513, 550, 550, 581, 581, 604, 679, 704]}, "dispersion_cm-1": {"(ζ, 0, 0)": {"ζ = 0": [0, 0, 0, 131, 205, 205, 231, 237, 266, 266, 286, 294, 317, 334, 334, 346, 376, 385, 431, 448, 448, 451, 489, 494, 523, 603, 603, 667, 675, 718], "ζ = 3/4*": [72, 97, 111, 121, 185, 200, 221, 230, 279, 286, 293, 299, 304, 320, 325, 347, 356, 379, 415, 436, 456, 471, 500, 507, 550, 564, 607, 638, 683, 701], "ζ = 3/2": [79, 110, 111, 145, 167, 192, 205, 248, 250, 278, 280, 299, 312, 319, 337, 343, 372, 374, 408, 432, 452, 457, 500, 521, 556, 558, 599, 645, 687, 698]}, "(ζ, ζ, 0)": {"ζ = 0": [0, 0, 0, 131, 205, 205, 231, 237, 266, 266, 286, 294, 317, 334, 334, 346, 376, 385, 431, 448, 448, 451, 489, 494, 523, 603, 603, 667, 675, 718], "ζ = 1/3*": [80, 105, 111, 144, 147, 203, 209, 246, 260, 274, 299, 301, 314, 322, 330, 332, 370, 389, 414, 415, 451, 464, 470, 499, 548, 567, 631, 640, 694, 699], "ζ = 1/2": [79, 110, 111, 145, 167, 192, 205, 248, 250, 278, 280, 299, 312, 319, 337, 343, 372, 374, 408, 432, 452, 457, 500, 521, 556, 558, 599, 645, 687, 698]}, "(0, 0, ζ)": {"ζ = 0": [0, 0, 0, 131, 205, 205, 231, 231, 266, 266, 294, 317, 317, 334, 334, 334, 376, 387, 431, 431, 448, 448, 494, 523, 523, 603, 603, 632, 675, 693], "ζ = 3/4*": [56, 56, 98, 121, 189, 189, 233, 233, 285, 292, 292, 311, 311, 314, 336, 336, 347, 405, 405, 418, 466, 466, 504, 533, 533, 595, 595, 617, 678, 699], "ζ = 3/2": [79, 79, 109, 140, 176, 176, 241, 241, 278, 292, 304, 304, 319, 319, 330, 330, 336, 390, 390, 432, 473, 473, 513, 550, 550, 581, 581, 604, 679, 704]}}, "density_of_states": {"bin_width_cm-1": 40, "percent_of_modes": [0, 3, 6, 4, 5, 7, 6, 13, 9, 5, 7, 8, 5, 4, 3, 4, 3, 6]}, "mean_frequency_cm-1": 364, "mean_frequency_by_element_cm-1": {"Mg": 303, "Hf": 167, "O": 451}, "debye_temperature_of_the_mean_frequency_K": 699, "widest_gap_cm-1": 0, "zero_point_energy_meV_per_atom": 67.8, "vibrational_free_energy_meV_per_atom": {"50 K": 68, "100 K": 66, "200 K": 59, "298 K": 44, "600 K": -38, "1000 K": -201}, "vibrational_entropy_J_per_K_mol_atoms": {"50 K": 1.0, "100 K": 3.8, "200 K": 11.2, "298 K": 17.9, "600 K": 32.9, "1000 K": 45.0}, "isochoric_heat_capacity_J_per_K_mol_atoms": {"50 K": 2.2, "100 K": 6.7, "200 K": 14.7, "298 K": 19.0, "600 K": 23.1, "1000 K": 24.3}, "isochoric_specific_heat_at_298_K_J_per_g_K": 0.378, "mean_on_site_force_constant_N_per_m": {"Mg": 142, "Hf": 429, "O": 212}, "rms_displacement_along_one_axis_at_298_K_Å": {"Mg": 0.074, "Hf": 0.059, "O": 0.072}, "rms_displacement_along_one_axis_at_0_K_Å": {"Mg": 0.05, "Hf": 0.028, "O": 0.053}, "rms_displacement_by_axis_at_298_K_Å": {"Mg": {"c": 0.074, "perpendicular to c": 0.073}, "Hf": {"c": 0.061, "perpendicular to c": 0.058}, "O": {"c": 0.074, "perpendicular to c": 0.071}}}, "ground_state": {"method": "r²SCAN", "program": "dft", "energy_above_hull_meV_per_atom": 56, "magnetic_order": "none"}, "notes_on_the_results": {"notes": ["The zone's boundary is listed only where a wave doubles the cell. The softest mode there has 92% of its kinetic energy on Hf, and moves the atoms mostly perpendicular to c. Hf moves furthest.", "The spectrum has no gap wider than 6 cm⁻¹.", "The remaining notes are on the crystal's structure and ground state.", "Another structure of this formula, one from Alexandria in space group R3c, lies 24 meV per atom below the crystal."]}, "run_times": {"this_property": ["r²SCAN single point, 48 runs: from 9 s (10 atoms, 128 k-points) to 35 s (20 atoms, 64 k-points) on 4 vCPUs (AMD EPYC), summing to 24 min.", "r²SCAN DFPT permittivity and Born charges with their ground state (10 atoms, 98 k-points, further k-points of its own for the field's response): 9 s on 16 vCPUs (AMD EPYC).", "phonopy, phonon spectrum and thermal properties from given force constants (10 atoms): 5 s on 4 vCPUs (AMD EPYC).", "phonopy, phonon density of states from given force constants (10 atoms): 3 s on 4 vCPUs (AMD EPYC).", "phonopy, phonon dispersion from given force constants (10 atoms): 1 s on 4 vCPUs (AMD EPYC).", "Together these used 97 vCPU-minutes."]}}